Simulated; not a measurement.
{"formula": "RbAm2Cl8", "space_group": "C2/m", "property": "plasma frequency and Fermi velocity", "method": {"name": "r²SCAN+rVV10", "program": "The DFT code and BoltzTraP2 26.3.1", "known_error": "In our tests on 28 metals, its plasma frequencies missed the measured ones by 13% in the median and were mostly too high, most of all in the magnets Fe and FeSn, at 1.7 and 2.6 times the measured."}, "notes": ["BoltzTraP2 interpolated the bands from 600 irreducible k-points. The sums over the Fermi surface are at 300 K, without spin–orbit coupling. The plasma frequency is Drude's, unscreened. All electrons are taken to have one mean free path λ, which isn't calculated. Correlations that make electrons heavier are left out.", "In reality an actinide's 5f bands are much changed by spin–orbit coupling and by correlation, which are left out, so these figures are only a rough guide wherever those bands reach the Fermi level.", "These are the figures of the magnetic order that is given, and can change much with that order.", "The remaining notes are on the crystal's structure and ground state.", "Nearly all the compounds of Am from which the hull is built are copies of like elements' compounds, so a missing competing phase is likelier than usual.", "A partly filled 5f shell has several states in r²SCAN, and a calculation can end in one that is up to 0.1 eV per atom above the lowest, with another gap and another ranking of the magnetic orders. In our tests against measurement, r²SCAN bound trivalent americium too weakly, by about 0.8 eV for each Am atom, and tetravalent by 0.4. So it can make americium divalent where it really isn't.", "r²SCAN+rVV10 can give a metal moments that are too large, or that the real one lacks, and can choose the wrong order."], "caution": "The crystal's structure or ground state is in some doubt; see the notes after the results.", "structure": {"cell": {"a": 8.438, "b": 12.694, "c": 5.349, "beta": 100.32}, "sites": [["Rb", "2a", 0, 0, 0], ["Am", "4h", 0, 0.3219, 0.5], ["Cl", "4g", 0, 0.2607, 0], ["Cl", "4i", 0.3979, 0, 0.2164], ["Cl", "8j", 0.1917, 0.1368, 0.5774]], "relaxed_in": "r²SCAN+rVV10", "starting_structure": "a guess, made by putting other elements into another crystal's structure, with its cell estimated from like compounds, by learned potentials and a fit to DFT's volumes"}, "values": {"plasma_frequency_eV": 0.55, "rms_fermi_velocity_1e5_m_per_s": 0.71, "resistivity_times_mean_free_path_1e-16_ohm_m2": 125, "lowest_plasma_frequency_eV": 0.48, "highest_plasma_frequency_eV": 0.66, "resistivity_times_mean_free_path_along_best_axis_1e-16_ohm_m2": 92.3, "resistivity_times_mean_free_path_along_worst_axis_1e-16_ohm_m2": 163, "spin_polarisation_of_current_percent": 100}, "ground_state": {"method": "r²SCAN+rVV10", "program": "dft", "energy_above_hull_meV_per_atom": 11, "magnetic_order": "ferromagnetic"}, "notes_on_the_results": {"notes": ["The plasma frequency is 0.66 eV along [101], 0.50 at 24° from c and 0.48 along b, with a root mean square of 0.55.", "The resistivity times λ is 92.3 × 10⁻¹⁶ Ω m² at 2° from [101], 142 at 22° from c and 163 along b, with a harmonic mean of 125.", "The mean plasma frequency is 0.55 eV for the majority spin and 0.00 eV for the minority spin, which add in squares. In these sums the two spins have 0.60 and 0.00 states per eV and atom. With one relaxation time, the current's spin polarisation is 100%, in favour of the majority spin.", "The remaining notes are on the crystal's structure and ground state.", "The ground state's moments on americium are the spins alone, without the orbital moments that spin–orbit coupling brings. The real moments on americium, and their order, may be quite different, or they may vanish.", "r²SCAN puts the filled 5f levels of americium too high and the empty ones too low, which can close a gap, and then makes its magnetic order unreliable. Such salts are usually insulators, so the real crystal may well have a gap.", "Spin–orbit coupling takes the ground state's density of states at the Fermi level from 0.62 to 0.78 per eV per atom. So large a change may come from a sharp peak, and is then unreliable."]}, "run_times": {"this_property": ["r²SCAN+rVV10 single point with band energies, 6 runs (11 atoms, 324 k-points, spin-polarised): from 39 s (bands at 88 k-points) to 82 s (bands at 300 k-points) on 16 vCPUs, summing to 5.5 min.", "BoltzTraP2, band interpolation and Boltzmann transport, 3 runs (11 atoms, 10 bands): from 2 s (88 irreducible k-points) to 6 s (600 irreducible k-points) on 4 vCPUs (AMD EPYC), summing to 11 s.", "Together these used 88 vCPU-minutes."]}}